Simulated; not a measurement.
{"formula": "CaAg2", "space_group": "Imma", "property": "thermal expansion", "method": {"name": "the quasi-harmonic approximation to first order (Grüneisen's relation), by finite displacements in r²SCAN", "program": "The DFT code for the forces and stresses, with our own scripts for the phonons and their sums", "known_error": "In our test of r²SCAN on 24 metals, mostly elements, the mean coefficient near 300 K was typically 10% from the measured one, and nine in ten were within 27%, while along an axis r²SCAN and PBEsol differed by up to 7 × 10⁻⁶/K in seven metals, and by 17 in a layered one."}, "notes": ["The phonons are frozen waves at 7 special wavevectors, in supercells of up to 24 atoms, with the crystal pulled and pushed by up to 0.8%.", "The modes and the stiffness are kept as at 0 K, so above 300 K a real crystal's coefficient usually rises further than these do.", "The full quasi-harmonic approximation, which lets the crystal soften as it swells, is no surer than the first order. Here the full approximation takes each frequency as a straight line in the strain. In our test on seven cubic crystals, a fifth to a third of its rise over the first-order value came from that simplification.", "The listed modes are at the volume of 0 K, and their Grüneisen parameters are for pressure from all sides. A single mode's is less sure than a group's, above all at a low frequency.", "In a metal the axes are much less sure than their mean.", "Left out are defects, melting and other changes of phase, and any anharmonicity beyond the modes' shift with strain.", "A mean coefficient is over the directions, and at one temperature unless a range is named. The bulk moduli are Reuss's bound. Those at 0 and 300 K are the static lattice's at those temperatures' volumes, so they have only the softening that comes from swelling. The modes are grouped by frequency, and their Grüneisen parameters are weighted by heat capacity. Those, the thermal pressures and any compliances are at the volume of 0 K with zero-point motion, and the mean coefficient is the thermal pressure over three times the modulus there.", "Wavevectors q are in the reciprocal axes of the conventional cell."], "caution": "Some of these results are doubtful; see the notes after them.", "values": {"mean_linear_expansion_at_300_K_1e-6_per_K": 18.0, "expansion_by_axis_at_300_K_1e-6_per_K": {"a": 14.9, "b": 25, "c": 14.1}, "thermal_pressure_by_axis_at_300_K_MPa_per_K": {"a": 3.0, "b": 2.8, "c": 3.0}, "compliances_at_0_K_per_TPa": {"S11": 23.4, "S22": 17.4, "S33": 25.6, "S12": -2.05, "S13": -16.1, "S23": -5.55}, "mean_linear_expansion_by_temperature_1e-6_per_K": {"100 K": 14.3, "200 K": 17.3, "300 K": 18.0, "400 K": 18.3, "500 K": 18.4, "700 K": 18.6, "1000 K": null, "1300 K": null}, "mean_linear_expansion_from_300_to_1000_K_1e-6_per_K": null, "fully_quasi_harmonic_expansion_at_300_K_1e-6_per_K": 20, "electrons_part_of_expansion_1e-6_per_K": 0.1, "mean_gruneisen_parameter_at_300_K": 1.62, "mean_frequency_by_third_of_the_modes_cm-1": {"lowest": 56, "middle": 115, "highest": 155}, "gruneisen_parameter_by_third_of_the_modes": {"lowest": 1.0, "middle": 1.9, "highest": 1.9}, "part_of_mean_expansion_by_third_of_the_modes_1e-6_per_K": {"lowest": 3.8, "middle": 7.1, "highest": 6.9}, "thermal_pressure_at_300_K_MPa_per_K": 2.9, "zero_point_swelling_percent_of_volume": 0.48, "volume_at_300_K_Å3_per_atom": 23.43, "density_at_300_K_g_per_cm3": 6.04, "static_bulk_modulus_GPa": 54, "bulk_modulus_at_0_K_GPa": 53, "bulk_modulus_at_300_K_GPa": 50, "heat_capacity_at_constant_pressure_at_300_K_J_per_K_mol_atoms": 25.2, "specific_heat_at_300_K_J_per_g_K": 0.295, "electrons_part_of_heat_capacity_J_per_K_mol_atoms": 0.2, "calculated_wavevectors": [{"at": "q = (0, 0, 1/2)", "percent_of_zone": 12.5, "modes_as_cm-1_and_gruneisen_parameter": [[27, 0.6], [36, 1.3], [55, 1.2], [58, 0.4], [69, 1.9], [74, 1.4], [86, 2.8], [89, 2.4], [120, 1.9], [128, 2.0], [129, 1.9], [139, 2.0], [139, 1.6], [141, 2.0], [148, 1.8], [154, 2.0], [159, 2.0], [188, 1.93]]}, {"at": "q = (0, 1/2, 0)", "percent_of_zone": 12.5, "modes_as_cm-1_and_gruneisen_parameter": [[30, 0.6], [33, 1.9], [49, 0.0], [54, 0.4], [58, 1.0], [84, 2.7], [88, 2.8], [100, 1.5], [123, 1.8], [126, 1.6], [129, 2.0], [132, 1.9], [146, 1.9], [147, 1.7], [148, 2.0], [160, 1.9], [161, 2.0], [166, 2.0]]}, {"at": "q = (1/4, 0, 1/4)", "percent_of_zone": 12.5, "modes_as_cm-1_and_gruneisen_parameter": [[29, 1.1], [31, 1.1], [53, 0.4], [59, 0.5], [70, 1.8], [83, 2.4], [87, 2.4], [99, 1.5], [120, 1.9], [124, 1.9], [126, 1.9], [135, 2.0], [139, 1.7], [147, 1.7], [147, 2.0], [156, 2.0], [158, 2.0], [191, 1.96]]}, {"at": "q = (1/4, 1/2, 1/4)", "percent_of_zone": 25.0, "modes_as_cm-1_and_gruneisen_parameter": [[37, 0.0], [43, -0.4], [50, 0.2], [55, 0.6], [74, 1.5], [82, 2.7], [85, 2.6], [99, 1.8], [113, 1.8], [127, 1.8], [130, 1.9], [140, 1.8], [143, 2.0], [148, 1.9], [149, 1.8], [152, 2.0], [163, 2.0], [168, 2.1]]}, {"at": "q = (1/4, 0, 3/4)", "percent_of_zone": 12.5, "modes_as_cm-1_and_gruneisen_parameter": [[35, 0.1], [49, 0.8], [56, 0.9], [61, 1.3], [73, 1.2], [81, 2.6], [88, 2.6], [98, 1.9], [109, 1.8], [123, 2.0], [127, 1.7], [137, 2.0], [140, 1.7], [141, 1.8], [148, 2.0], [151, 2.1], [160, 1.9], [188, 1.94]]}, {"at": "q = (1/2, 0, 0)", "percent_of_zone": 12.5, "modes_as_cm-1_and_gruneisen_parameter": [[39, 0.5], [51, 0.9], [58, 0.9], [58, 0.7], [76, 2.4], [78, 2.5], [96, 1.5], [101, 2.1], [110, 1.5], [124, 1.8], [131, 1.9], [132, 2.0], [136, 2.2], [142, 1.9], [147, 1.8], [154, 2.0], [161, 2.0], [190, 1.99]]}, {"at": "q = (1/2, 1/2, 1/2)", "percent_of_zone": 12.5, "modes_as_cm-1_and_gruneisen_parameter": [[43, -0.5], [43, -0.5], [57, 0.5], [57, 0.5], [80, 2.5], [80, 2.5], [98, 1.8], [98, 1.8], [118, 1.9], [118, 1.9], [129, 1.6], [129, 1.6], [145, 2.1], [145, 2.1], [155, 1.9], [155, 1.9], [165, 2.1], [165, 2.1]]}]}, "measured": ["Measured: volume 23.05 Å³/atom (diffraction)."], "structure": {"cell": {"a": 4.688, "b": 7.262, "c": 8.118}, "sites": [["Ca", "4e", 0, 0.25, 0.0466], ["Ag", "8h", 0, 0.0519, 0.6624]], "relaxed_in": "r²SCAN", "starting_structure": "a calculated one from the Materials Project"}, "ground_state": {"method": "r²SCAN", "program": "dft", "energy_above_hull_meV_per_atom": 0, "magnetic_order": "none"}, "notes_on_the_results": {"notes": ["As a check, a set that samples the zone more coarsely (4 special wavevectors, in supercells of up to 24 atoms) gives a mean coefficient of 18.2 × 10⁻⁶/K and a mean Grüneisen parameter of 1.64, both at 300 K. Along an axis the two sets' coefficients differ by up to 2.7 × 10⁻⁶/K. Both sets were chosen by the learned potentials PET-OMAD and PET-MAD, which give 33.7 and 24.6 × 10⁻⁶/K for the mean coefficient at 300 K, on structures that the potentials relaxed and DFT didn't.", "By 1000 K its length along an axis has changed by over 1.7%, beyond which this first-order theory isn't trusted. At face value, and if the crystal stays solid, its mean coefficients in 10⁻⁶/K are 18.7 at 1000 K, 18.8 at 1300 K and an average of 18.5 from 300 to 1000 K, none of which is counted as a result.", "In the coarser set of wavevectors, the Grüneisen parameters of the groups of modes differ by up to 0.06, and their mean frequencies by up to 1%.", "Modes with a negative Grüneisen parameter cancel under 1% of what the rest adds to the mean coefficient. In the coarser set that share is 1%.", "In DFT the crystal has no imaginary mode at the wavevectors that were calculated for these numbers, near the volume that zero-point motion gives it. The electrons are smeared by 0.25 eV, which can hide an instability that comes from states near the Fermi level. The crystal is stable throughout the zone in the learned potentials PET-OMAD, PET-MAD and PET-OMat, on structures that the potentials relaxed and DFT didn't.", "A separate calculation of its harmonic spectrum, by frozen waves, found no imaginary mode at its own wavevectors.", "The remaining notes are on the crystal's structure and ground state.", "Learned potentials relaxed some other structures of this formula and put them higher, and DFT didn't calculate them, so one may still be lower."]}, "run_times": {"this_property": ["The learned potential PET-OMAD, relaxation, and quasi-harmonic phonons in supercells (6-atom unit cell): 1.8 min on 4 vCPUs (AMD EPYC).", "The learned potential PET-MAD, relaxation, and quasi-harmonic phonons in supercells (6-atom unit cell): 2.1 min on 4 vCPUs (AMD EPYC).", "The learned potential PET-OMat, relaxation, and quasi-harmonic phonons in supercells (6-atom unit cell): 1.9 min on 4 vCPUs (AMD EPYC).", "r²SCAN single point, 22 runs (6 atoms, 648 k-points): 19 to 29 s each on 4 vCPUs (AMD EPYC), summing to 8.6 min.", "r²SCAN single point, 186 runs (24 atoms): from 24 s (48 k-points) to 54 s (64 k-points) on 16 vCPUs (AMD EPYC), summing to 2.0 h.", "Together these used 33 vCPU-hours."]}}